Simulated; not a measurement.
{"formula": "ZrSe2", "space_group": "P6_3mc", "property": "lattice thermal conductivity", "of": {"temperature_K": 300}, "method": {"name": "the phonons' Boltzmann equation with three-phonon, four-phonon and isotope scattering, and wave-like tunnelling between branches, on forces from r²SCAN+rVV10", "program": "The DFT code, phono3py 4.13 and FourPhonon 1.3, with our own scripts for the force constants and the isotopes' scattering", "known_error": "In our test of r²SCAN+rVV10 near 300 K on 14 crystals of layers or chains, and none of molecules, it was typically a factor of 1.4 from the measured value, and mostly too high. Our tests used an earlier version of our scripts."}, "notes": ["The conductivity is a mean over directions, for the perfect lattice as it is at 0 K, whether or not that survives to this temperature.", "The force constants were fitted to the forces in 124 randomly displaced supercells, with Born charges found by perturbation theory with r²SCAN.", "Across weak bonds the value is the least sure: in three layered crystals, other random supercells moved it by 11 to 24%, and the ratio of the best direction to the worst by up to 37%.", "The strongest bonds set the cubic forces' share, which says little of a loosely held atom.", "The carriers' medians are weighted by the heat that each mode carries, and that of the free path needn't be the product of the other two. These medians follow whichever modes still carry the heat, so more scattering can raise them.", "The carriers' speed along a direction is only its part that way, and the figures that name no direction are of the mean.", "Branches are counted from the lowest at each wavevector.", "The phonons' mesh has 1,805 wavevectors, and a listed mode's share of the heat is that of all its equivalent wavevectors together. The modes nearest Γ also stand for the longer waves that the mesh misses, so their shares, and those of the lowest frequencies, depend on the mesh.", "Tunnelling between branches is in the conductivity, and is left out of the shares of the heat and of the medians.", "The grains' walls are taken to scatter every phonon. The values by axis within one grain have the bulk crystal's tunnelling.", "An element's sites are numbered in the order in which the structure lists them.", "Wavevectors q are in the reciprocal axes of the conventional cell."], "caution": "The crystal's structure or ground state is in some doubt; see the notes after the results.", "structure": {"cell": {"a": 3.791, "c": 12.539}, "sites": [["Zr", "2b", "1/3", "2/3", 0], ["Se", "2a", 0, 0, 0.1252], ["Se", "2b", "1/3", "2/3", 0.3752]], "relaxed_in": "r²SCAN+rVV10", "starting_structure": "a calculated one from the Open Quantum Materials Database"}, "values": {"conductivity_W_per_m_K": 7.1, "conductivity_by_axis_W_per_m_K": null, "isotopically_pure_conductivity_W_per_m_K": 7.2, "conductivity_in_100_nm_grains_W_per_m_K": 4.4, "conductivity_by_axis_within_one_100_nm_grain_W_per_m_K": null, "frequency_below_which_heat_is_carried_in_100_nm_grains_cm-1": {"50%": 64, "90%": 140}, "percent_of_heat_by_the_lowest_three_branches_in_100_nm_grains": 36, "lattice_thermal_diffusivity_mm2_per_s": 4.7, "isochoric_heat_capacity_MJ_per_m3_K": 1.52, "heat_carriers": {"median_free_path_nm": null, "median_speed_km_per_s": 2.6, "median_lifetime_ps": null, "percent_of_heat_capacity_that_carries_half_the_heat": null}, "heat_carriers_along_the_best_direction": null, "heat_carriers_along_the_worst_direction": null, "frequency_below_which_heat_is_carried_cm-1": {"50%": 46, "90%": 123}, "percent_of_heat_by_frequency_cm-1": {"0 to 20": 13, "20 to 40": 29, "40 to 60": 19, "60 to 80": 11, "80 to 100": 11, "100 to 120": 6, "120 to 140": 4, "140 to 160": 1, "160 to 180": 3, "over 180": 3}, "percent_of_heat_by_branch": {"1": 14, "2": 15, "3": 11, "4": 18, "5": 20, "6": 13, "7 to 18": 9}, "modes_that_carry_the_most_heat": [{"branch": 4, "at": "q = (1/19, 0, 1/5)", "equivalent_wavevectors": 12, "frequency_cm-1": 26, "speed_km_per_s": 4.4, "lifetime_ps": null, "percent_of_heat": null}, {"branch": 4, "at": "q = (1/19, 0, 0)", "equivalent_wavevectors": 6, "frequency_cm-1": 25, "speed_km_per_s": 4.7, "lifetime_ps": null, "percent_of_heat": null}, {"branch": 2, "at": "q = (1/19, 0, 0)", "equivalent_wavevectors": 6, "frequency_cm-1": 15, "speed_km_per_s": 2.8, "lifetime_ps": null, "percent_of_heat": null}, {"branch": 2, "at": "q = (1/19, 0, 1/5)", "equivalent_wavevectors": 12, "frequency_cm-1": 16, "speed_km_per_s": 2.6, "lifetime_ps": null, "percent_of_heat": null}, {"branch": 1, "at": "q = (1/19, 0, 1/5)", "equivalent_wavevectors": 12, "frequency_cm-1": 13, "speed_km_per_s": 2.2, "lifetime_ps": null, "percent_of_heat": null}, {"branch": 5, "at": "q = (1/19, 1/19, 1/5)", "equivalent_wavevectors": 12, "frequency_cm-1": 43, "speed_km_per_s": 4.3, "lifetime_ps": null, "percent_of_heat": null}, {"branch": 5, "at": "q = (2/19, 1/19, 1/5)", "equivalent_wavevectors": 24, "frequency_cm-1": 64, "speed_km_per_s": 4.0, "lifetime_ps": null, "percent_of_heat": null}, {"branch": 5, "at": "q = (1/19, 0, 2/5)", "equivalent_wavevectors": 12, "frequency_cm-1": 30, "speed_km_per_s": 3.0, "lifetime_ps": null, "percent_of_heat": null}], "heat_capacity_weighted_anharmonic_linewidth_percent_of_frequency": 2.1, "cubic_forces_at_classical_thermal_displacements_percent_of_harmonic": 18, "four_phonon_percent_of_heat_carrying_phonons_scattering": 7, "tunnelling_percent_of_conductivity": 1}, "ground_state": {"method": "r²SCAN+rVV10", "program": "dft", "energy_above_hull_meV_per_atom": 6, "magnetic_order": "none"}, "notes_on_the_results": {"notes": ["The isotopes' scattering is by Tamura's formula, with each atom's density of modes from our own sum over 55,555 wavevectors, in place of phono3py's widths.", "The values along a, b and c aren't settled, since in the relaxation-time approximation they change by up to 12% between a coarser mesh of phonons and this one.", "In a piezoelectric crystal single modes' lifetimes are sensitive to the dynamical quadrupoles, which are left out. So the listed modes have no lifetimes or shares of the heat, and only the speed is given for the carriers.", "The conductivity would be 9% higher without four-phonon scattering, and 10% lower in the relaxation-time approximation.", "Our own correction for the longest sound waves, which phono3py's mesh samples poorly, gives 8% of the conductivity.", "By the fitted force constants, the lowest optical mode at Γ is 19 cm⁻¹, moving the atoms mostly perpendicular to c, with 61% of its kinetic energy on Se (31% on Se2 and 30% on Se1) and 39% on Zr; and the lowest mode of the waves that double the cell, at A, is 14 cm⁻¹, moving the atoms mostly perpendicular to c, with 62% of its kinetic energy on Se (31% on Se2 and 31% on Se1) and 38% on Zr. Under 40 cm⁻¹ the fit can be off by tens of cm⁻¹, and can hide a weak instability.", "A separate calculation of its harmonic spectrum, by frozen waves, found no imaginary mode at its own wavevectors.", "The remaining notes are on the crystal's structure and ground state.", "The crystal's relaxation began in space group Cmc2_1 with 6 atoms in the primitive cell, and ended within 0.03 Å of the higher symmetry of space group P6_3mc.", "The crystal lies 6 meV per atom above another structure of this formula, one from the Materials Project in space group P-3m1.", "At its size, the gap in r²SCAN+rVV10 is typically 20 to 40% too narrow, by our tests, and can be under half the real one."]}, "run_times": {"this_property": ["Drawing of randomly displaced supercells: 1 s on 4 vCPUs (AMD EPYC).", "r²SCAN+rVV10 single point, 98 runs: from 8 s (30 atoms, 10 k-points) to 25 s (30 atoms, 24 k-points) on 16 vCPUs (AMD EPYC), summing to 21 min.", "r²SCAN+rVV10 single point, 30 runs (18 atoms): from 19 s (18 k-points) to 28 s (20 k-points) on 4 vCPUs (AMD EPYC), summing to 12 min.", "r²SCAN DFPT permittivity and Born charges with their ground state (6 atoms, 144 k-points, 588-point k-mesh for the density and further k-points of its own for the field's response): 79 s on 16 vCPUs (AMD EPYC).", "phono3py and FourPhonon, phonon Boltzmann transport with three-phonon scattering and randomly sampled four-phonon processes, after a fit of force constants to given forces (6 atoms, 1,805 three-phonon q-points): 3.4 min on 16 vCPUs (Intel Xeon).", "Together these used 7.7 vCPU-hours."]}}